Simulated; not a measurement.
{"formula": "C14H6N2O4", "space_group": "P-1", "property": "Bader charges", "method": {"name": "r²SCAN+rVV10, with Bader's analysis of the density", "program": "our DFT code", "known_error": "In our tests on over 100 crystals, our DFT code's and VASP's mean charges of an element differed by 0.01 e in the median, and by about 0.3 e at most, in perchlorates, where our DFT code's match a calculation with all the electrons."}, "notes": ["Sites are numbered by element in the order of the structure's list, and are given only where an element's atoms differ by 0.05 e or more.", "A Bader charge is not an oxidation state: in a salt it's usually smaller, and in an alloy it also counts how the atoms share the space.", "Our own script averages the atoms' charges, and gives any maximum of the density on a bond between two like atoms of a non-metal or metalloid to those atoms."], "caution": "The crystal's structure or ground state is in some doubt; see the notes after the results.", "values": {"mean_charges_e": {"C": 0.42, "H": 0.26, "O": -1.21, "N": -1.34}, "charges_of_unlike_sites_e": {"C1": 0.01, "C2": -0.02, "C3": 0.0, "C4": 0.0, "C5": -0.02, "C6": 0.01, "C7": 1.5, "C8": 0.01, "C9": -0.01, "C10": -0.01, "C11": 0.01, "C12": 1.49, "C13": 1.49, "C14": 1.49, "H1": 0.13, "H2": 0.1, "H3": 0.13, "H4": 0.14, "H5": 0.53, "H6": 0.53}, "mean_basin_volumes_Å3": {"C": 8.4, "H": 4.8, "O": 18.0, "N": 14.0}}, "structure": {"cell": {"a": 7.582, "b": 8.061, "c": 8.797, "alpha": 88.81, "beta": 70.11, "gamma": 80.43}, "sites": [["C", "2i", 0.0069, 0.2816, 0.1157], ["C", "2i", 0.0182, 0.7846, 0.4172], ["C", "2i", 0.0593, 0.9206, 0.4905], ["C", "2i", 0.0786, 0.9442, 0.0082], ["C", "2i", 0.1126, 0.7749, 0.9525], ["C", "2i", 0.1375, 0.1943, 0.6336], ["C", "2i", 0.1461, 0.621, 0.3916], ["C", "2i", 0.1605, 0.1707, 0.1343], ["C", "2i", 0.1958, 0.0042, 0.0817], ["C", "2i", 0.2158, 0.902, 0.5456], ["C", "2i", 0.2547, 0.037, 0.6156], ["C", "2i", 0.2781, 0.6594, 0.9658], ["C", "2i", 0.3372, 0.7358, 0.5284], ["C", "2i", 0.3541, 0.8859, 0.1055], ["H", "2i", 0.0199, 0.5884, 0.8427], ["H", "2i", 0.167, 0.3001, 0.6895], ["H", "2i", 0.2504, 0.215, 0.192], ["H", "2i", 0.3747, 0.0198, 0.658], ["H", "2i", 0.3816, 0.4941, 0.4353], ["H", "2i", 0.4963, 0.6408, 0.0574], ["O", "2i", 0.1287, 0.4999, 0.32], ["O", "2i", 0.3206, 0.5124, 0.9141], ["O", "2i", 0.4541, 0.9236, 0.1784], ["O", "2i", 0.4709, 0.7083, 0.5794], ["N", "2i", 0.2939, 0.6099, 0.4514], ["N", "2i", 0.3848, 0.724, 0.0417]], "relaxed_in": "r²SCAN+rVV10", "starting_structure": "a measured one from the Crystallography Open Database"}, "ground_state": {"method": "r²SCAN+rVV10", "program": "our DFT code", "energy_above_hull_meV_per_atom": 167, "magnetic_order": "none"}, "notes_on_the_results": {"notes": ["The remaining notes are on the crystal's structure and ground state.", "In our tests on crystals of molecules, so narrow a gap in r²SCAN+rVV10 was typically 25 to 40% narrower than HSE06's, which may itself be too narrow."]}, "run_times": {"this_property": ["Our DFT code, r²SCAN+rVV10 single point with Bader charges (52 atoms, 96 k-points): 39 s on 16 vCPUs (AMD EPYC)."]}}